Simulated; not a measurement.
{"formula": "SrIr2In2", "space_group": "I4/mmm", "property": "phonon-limited electrical resistivity", "method": {"name": "Harmonic phonons and their coupling to the electrons by linear response in PBEsol, with spin–orbit coupling, and then the Boltzmann equation, whose result our own script scales to the converged plasma energy", "program": "dft", "known_error": "In our tests on 16 heavy metals it gave 0.6 to 1.3 times the measured resistivities, and typically 0.85 times."}, "notes": ["The mesh of phonons stands for a supercell 13 Å wide. The electrons' smearing of 0.4 eV, with which the phonons were calculated, can hide a weak charge-density wave. For the sums over the Fermi surface, the phonons and their coupling were interpolated onto a much denser mesh.", "The resistivity that is given without an axis is the inverse of the conductivity's mean over directions, the mean free path is a mean too, and the plasma energy a root mean square.", "In our tests on 19 superconductors, which were without spin–orbit coupling, λ in PBEsol missed the value inferred from experiment by a factor of 1.4 on average.", "It's in PBEsol since we don't run r²SCAN's linear response with spin–orbit coupling."], "caution": "Some of these results are doubtful; see the notes after them.", "values": {"resistivity_300K_microohm_cm": 23, "resistivity_by_axis_300K_microohm_cm": {"a": 30, "c": 16}, "resistivity_rise_300K_percent_per_K": 0.34, "resistivity_77K_microohm_cm": 4.9, "resistivity_of_8nm_wire_along_best_of_three_axes_300K_microohm_cm": 34, "current_weighted_mean_free_path_300K_nm": 8.5, "drude_lifetime_300K_fs": 14, "electronic_thermal_conductivity_by_wiedemann_franz_300K_W_per_m_K": 32, "plasma_energy_eV": 3.9, "plasma_energy_by_axis_eV": {"a": 3.5, "c": 4.5}, "root_mean_square_fermi_speed_1e6_m_per_s": 0.55, "states_of_both_spins_at_fermi_level_per_eV_per_atom": 0.42, "electron_phonon_coupling_lambda": 0.3, "transport_electron_phonon_coupling": 0.29, "phonon_energy_below_which_half_of_the_transport_coupling_lies_meV": 8.2, "phonon_energy_below_which_half_of_the_resistivity_at_77K_lies_meV": 7.9}, "structure": {"cell": {"a": 4.506, "c": 11.067}, "sites": [["Sr", "2a", 0, 0, 0], ["Ir", "4e", 0, 0, 0.3905], ["In", "4d", 0, 0.5, 0.25]], "relaxed_in": "r²SCAN", "starting_structure": "a calculated one from the Open Quantum Materials Database"}, "ground_state": {"method": "r²SCAN", "program": "dft", "energy_above_hull_meV_per_atom": 0, "magnetic_order": "none"}, "notes_on_the_results": {"notes": ["The values aren't for the structure given, but for the one to which it relaxes again in PBEsol without spin–orbit coupling, where its volume is 1.9% smaller.", "In μΩ cm, the resistivity is 1207 times the transport coupling, λ_tr, over the square of the plasma energy in eV, times 0.98 for how fully 300 K excites the phonons, and times 1.00 for the rest: the current favours the states that scatter least, and the bands change within kT of the Fermi level. The rise with temperature and the value at 77 K are by Ziman's formula, which at 77 K lay 10 to 80% above the full Boltzmann equation in our tests.", "The wire is a square one along c, the best of three directions at right angles, whose walls scatter every electron diffusely. Wires in other directions may differ: in our two tests on cubic metals, they gave up to 7% more in NiAl, and about twice as much in ReO₃.", "The mean free path isn't scaled to the converged plasma energy, and its convergence with the mesh for the Fermi surface wasn't checked. With an eighth of the points on the mesh for the Fermi surface, the resistivity comes out within 1%, and the wire's differs by under 1%. The full mesh's density of states is within 3% of the converged one. The phonons' own mesh wasn't refined. At q = (0.5, 0, 0.5) in the reciprocal axes of the cell that is given, where a distortion would double the primitive cell, the phonons are merely interpolated, so an instability there could be missed."]}, "run_times": {"this_property": ["PBEsol single point, 2 runs (5 atoms): 5 s (75 k-points) and 12 s (864 k-points) on 4 vCPUs (Intel Xeon).", "PBEsol relaxation (5 atoms, 400 k-points, 5 steps): 13 s on 4 vCPUs (Intel Xeon).", "PBEsol+SOC DFPT electron–phonon coupling with its ground state, Boltzmann resistivity and Eliashberg equations (5 atoms, 432 k-points, 16-point q-mesh, 8,192-point fine k- and q-mesh): 2.6 h on 60 vCPUs (Intel Xeon).", "Together these used 153 vCPU-hours."]}}